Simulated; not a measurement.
{"formula": "Tl", "space_group": "P6_3/mmc", "property": "the elastic constants, and the bulk, shear and Young's moduli", "method": {"name": "small strains, starting from the crystal as relaxed in revPBE+D3", "program": "our DFT code", "run_in": "revPBE+D3", "as_run": ["Our DFT code strained the relaxed crystal, in revPBE+D3."], "in_general": "The cell is strained slightly along each independent direction, its atoms are relaxed, and the elastic constants are read from the stresses, in the ground state's own method and magnetic order. The moduli are Hill's means for a dense polycrystal at 0 K. They say how a perfect crystal gives at first, and nothing of when it yields or breaks. Our DFT code, VASP or ABINIT gives the forces and stresses, and our own scripts fit the constants to them. Outside our DFT code they also relax the atoms, and they correct VASP's stress for its cutoff."}, "notes": ["Our DFT code strained the relaxed crystal, in revPBE+D3."], "values": {"bulk_modulus_in_GPa": 32, "shear_modulus_in_GPa": 8, "Young's_modulus_in_GPa": 23}, "structure": {"cell": {"a": 3.496, "c": 5.559}, "sites": [["Tl", "2c", "1/3", "2/3", 0.25]], "relaxed_in": "revPBE+D3", "starting_structure": "a measured one from the Crystallography Open Database"}, "notes_on_the_results": {"notes": ["Elastic constants in GPa (atoms relaxed under strains of about 2%, x along a and y in the plane of a and b): C₁₁ = 40.3, C₁₂ = 29.5, C₁₃ = 24.2, C₃₃ = 56.1, C₄₄ = 9.6.", "A polycrystal, by Hill's mean: bulk modulus 32.4 GPa, shear modulus 8.3 GPa, Young's modulus 22.9 GPa, Poisson's ratio 0.38."]}, "run_times": {"this_calculation": ["Our DFT code, revPBE+D3 relaxation in a fixed cell for the elastic constants, 2 runs (2 atoms, 7,935 k-points, 1 step): 4 to 5 s each on 4 vCPUs (AMD EPYC).", "Our DFT code, revPBE+D3 relaxation in a fixed cell for the elastic constants, 2 runs (2 atoms, 7,935 k-points): 11 s (3 steps) and 16 s (4 steps) on 16 vCPUs (AMD EPYC).", "Together these used 7.8 vCPU-minutes."]}}